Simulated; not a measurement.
{"formula": "C6H6ClO2PSn", "space_group": "P-1", "property": "refractive index and optical absorption", "method": {"name": "r²SCAN+rVV10 by independent particles, moved to HSE06's gap, without excitons, local fields, phonons or spin–orbit coupling", "program": "dft", "known_error": "In our tests on 54 crystals with direct gaps over 1.2 eV, it missed the refractive index measured below the gap by 3% on average, while Abbe numbers were about a quarter too high, and absorption near the edge was often only half the measured."}, "notes": ["Local fields would lower the index and the absorption most for light polarised perpendicular to its chains.", "Coordinates of k are in the reciprocal axes of the conventional cell.", "The remaining notes are on the crystal's structure and ground state.", "The gap in r²SCAN+rVV10 is typically 20 to 30% too narrow, by our tests."], "values": {"refractive_index_at_long_wavelengths": 1.86, "electronic_permittivity": 3.45, "refractive_index_at_589_nm": 1.91, "refractive_index_at_589_nm_by_polarisation": {"at 45° from b": 1.77, "at 42° from c": 1.96, "at 48° from a": 1.98}, "birefringence_at_long_wavelengths": 0.193, "birefringence_at_589_nm": 0.215, "abbe_number": 24, "onset_of_direct_absorption_at_1_per_μm_eV": 4.67, "onset_above_band_gap_eV": 0.12, "onset_of_direct_absorption_at_10_per_μm_eV": 4.97, "direct_absorption_at_589_nm_per_μm": 0, "efficiency_of_an_ideal_solar_cell_0.5_μm_thick_by_direct_absorption_percent": 0.0}, "structure": {"cell": {"a": 5.451, "b": 8.597, "c": 9.201, "alpha": 102.98, "beta": 95.19, "gamma": 99.39}, "sites": [["Sn", "2i", 0.2194, 0.3175, 0.078], ["H", "2i", 0.1009, 0.6379, 0.5839], ["H", "2i", 0.0899, -0.0146, 0.3751], ["H", "2i", 0.2019, 0.237, 0.5821], ["H", "2i", 0.2085, 0.8927, 0.7873], ["H", "2i", 0.3285, 0.7182, 0.1994], ["H", "2i", 0.398, 0.5753, 0.3992], ["C", "2i", 0.2683, 0.0671, 0.3855], ["C", "2i", 0.2767, 0.7211, 0.5916], ["C", "2i", 0.3356, 0.8632, 0.7056], ["C", "2i", 0.3296, 0.208, 0.5006], ["C", "2i", 0.4361, 0.0311, 0.2823], ["C", "2i", 0.4434, 0.686, 0.4884], ["P", "2i", 0.3542, 0.851, 0.1326], ["O", "2i", 0.0989, 0.8519, 0.0512], ["O", "2i", 0.4289, 0.1552, 0.9597], ["Cl", "2i", 0.2219, 0.4619, 0.8646]], "relaxed_in": "r²SCAN+rVV10", "starting_structure": "a measured one from the Crystallography Open Database"}, "ground_state": {"method": "r²SCAN+rVV10", "program": "dft", "energy_above_hull_meV_per_atom": 126, "magnetic_order": "none"}, "notes_on_the_results": {"notes": ["Every transition is moved up by 0.70 eV, which makes the least direct gap 4.64 eV, as in HSE06. The band gap in HSE06 is 4.55 eV, and without phonons nothing is absorbed between the two.", "The transition across r²SCAN+rVV10's least direct gap, at a point near k = (0.38, −0.64, 0.16), is weak: its Kane energy 2|p|²/m is 0.12 eV, as a mean over polarisations. The first transition at that point whose mean Kane energy is 1 eV or more lies 0.37 eV higher.", "The polarisations' onsets lie close together: their spread, from where one reaches 1 per μm to where all do, is 0.08 eV.", "Up to 12 eV, the mean ε₂, smoothed by 0.1 eV, has peaks of 7.0 at 6.0 eV and 3.1 at 7.1 eV.", "The onsets share the error of HSE06's gap. In our tests on crystals other than halides to which it gave 4 to 6 eV, HSE06 missed 14 measured band gaps by 0.4 eV on average, nearly always too narrow, and 28 edges of absorption by as much, either way.", "The remaining notes are on the crystal's structure and ground state.", "Its volume ends 5% smaller than in the measured structure from which it began. The calculation leaves out thermal and zero-point expansion."]}, "run_times": {"this_property": ["HSE06 single point with band energies (34 atoms, 12 k-points, bands at 6 k-points): 26 s on 16 vCPUs (AMD EPYC).", "r²SCAN+rVV10 single point with independent-particle optics, 2 runs (34 atoms, 45 k-points): 24 s (1 k-point for the optics, 56 empty bands) and 3.7 min (93 empty bands, k·p interpolation between the k-points) on 16 vCPUs (AMD EPYC).", "Together these used 73 vCPU-minutes."]}}